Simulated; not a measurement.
{"formula": "Cu2Cr2O7", "space_group": "Fdd2", "property": "relaxed structure and formation energy", "method": {"name": "r²SCAN+U (U = 1 eV on Cr)", "program": "dft", "known_error": "On oxides and halides with a U in our tests, it missed measured formation enthalpies by 0.03 eV per atom and volumes by 1% on average. Its competing phases and elements may have used any of our builds. Put on one zero, their energies agreed within 0.13 meV per atom in nine of ten, but about one magnetic run in fifty ended in another state."}, "notes": ["The energies of the metals with a U, and of O₂, F₂ and Cl₂, each have a shift that is fitted to measured formation enthalpies.", "A label such as O1 counts that element's sites, in the structure's order.", "The formation energy is relative to fcc Cu, Cr's fitted energy and O₂'s fitted energy.", "r²SCAN binds monovalent Cu in oxides too weakly against divalent Cu and the metal, by about 0.1 eV for each Cu atom in our test against measurement. So it makes Cu₂O unstable against CuO and Cu, though the real one is stable.", "r²SCAN+U can choose the wrong magnetic order, or give one to a crystal that really has none."], "caution": "Some of these results are doubtful; see the notes after them.", "values": {"formation_energy_eV_per_atom": -1.414, "energy_above_hull_meV_per_atom": 56, "band_gap_eV": 0.16, "gap_is_direct": false, "least_direct_gap_eV": 0.26, "density_g_per_cm3": 4.25, "volume_Å3_per_atom": 12.2, "magnetic_order": "ferrimagnetic", "kind_of_order_is_decided_in_this_method": true, "net_moment_μB_per_formula_unit": 0.0, "dimensions_of_bonding": 3, "is_polar": true, "nearest_neighbours_Å": {"Cr–O": 1.65, "Cu–O": 1.91}, "neighbours": {"Cu": "5 O (4 at 1.91 to 1.97 and 1 at 2.48 Å) [distorted CuO₅ trigonal bipyramid; 1 more O at 2.85 Å]", "Cr": "4 O (1 at 1.65, 1 at 1.66 and 2 at 1.73 Å) [CrO₄ tetrahedron, angles 102 to 116°]", "O1": "2 Cr at 1.73 Å (144° apart)", "O2": "1 Cr at 1.73 Å and 2 Cu at 1.94 and 1.97 Å", "O3": "1 Cr at 1.65 Å and 1 Cu at 1.91 Å (Cr–O–Cu 143°)", "O4": "1 Cr at 1.66 Å and 2 Cu at 1.93 and 2.48 Å"}, "shortest_distances_of_other_pairs_Å": {"Cu–Cu": 3.13, "Cu–Cr": 3.24, "Cr–Cr": 3.29}, "lowest_mixture_of_other_formulas": [{"formula": "CuCrO4", "space_group": "C2/c", "share_of_atoms": 0.545, "formation_energy_eV_per_atom": -1.375, "structure_is_from": "our own calculations"}, {"formula": "CrO2", "space_group": "P4_2/mnm", "share_of_atoms": 0.273, "formation_energy_eV_per_atom": -2.077, "structure_is_from": "the Materials Project"}, {"formula": "CuO", "space_group": "C2/c", "share_of_atoms": 0.182, "formation_energy_eV_per_atom": -0.845, "structure_is_from": "the Materials Project"}], "energy_above_that_mixture_meV_per_atom": 56}, "structure": {"cell": {"a": 8.219, "b": 20.317, "c": 6.427}, "sites": [["Cu", "16b", 0.1058, 0.0826, 0], ["Cr", "16b", 0.0957, 0.3017, 0.7408], ["O", "8a", 0, 0, 0.4073], ["O", "16b", 0.0719, 0.3531, 0.5292], ["O", "16b", 0.0665, 0.2446, 0.2747], ["O", "16b", 0.0855, 0.0898, 0.7018]], "relaxed_in": "r²SCAN+U (U = 1 eV on Cr)", "before_relaxation": {"source": "a guess, made by putting other elements into another crystal's structure, and relaxing or resizing it with learned potentials", "space_group": "Fdd2", "cell": {"a": 8.61, "b": 20.256, "c": 6.372}, "sites": [["Cu", "16b", 0.1148, 0.0847, 0], ["Cr", "16b", 0.0945, 0.3002, 0.7348], ["O", "8a", 0, 0, 0.4114], ["O", "16b", 0.061, 0.353, 0.5309], ["O", "16b", 0.0617, 0.2457, 0.2649], ["O", "16b", 0.1061, 0.0913, 0.6993]]}}, "notes_on_the_results": {"notes": ["DFT reaches this structure both by itself and after a learned potential has taken the relaxation's first steps. No distortion of lower symmetry was looked for, except any that an order of spins or orbitals brings, so the crystal may be unstable against one.", "The hull is built from a list of measured and predicted phases of these elements, in the same method. Most of those were relaxed by a learned potential and then loosely by DFT, which in a few left the potential's cell as it was. Where a further search of such a phase's structure and magnetic order ended lower and lowers the hull, that result counts.", "Through its 5 O, Cu shares edges with 2 Cu, and corners with 5 Cr. Through its 4 O, Cr shares corners with 5 Cu and 1 Cr (Cr–O–Cr 144°).", "Another structure of this formula, one built by analogy in space group P-1, lies 21 meV per atom below the crystal. That structure has a formation energy of −1.434 eV per atom and 11.7 Å³ per atom, and is listed with 22 atoms in its primitive cell. On its own mesh of k-points, that structure's gap is 0.7 eV in r²SCAN+U (a full calculation may find another magnetic order, and a gap that differs by about 1 eV).", "Occupations of the d shells' natural orbitals, out of 1 for each spin, with U = 1 eV on Cr: Cr, majority 0.84, 0.51, 0.44 × 2, 0.37 and minority 0.39, 0.38, 0.34, 0.33, 0.27.", "The electrons with a U may settle in several states, and this is the lowest that a search found in this cell.", "The band gap is indirect, from a point near k = (1, 1, 0.14) to a point near k = (0.64, 0.01, 0.41). Both edges of the gap belong to the spin of the negative moments. The least direct gap within one spin lies at a point near k = (0.03, 0.46, 0.78). Here k is in the reciprocal axes of the conventional cell.", "The crystal has moments on Cu, which has no U, and in our tests on such compounds so narrow a gap in r²SCAN+U was typically a seventh of HSE06's."]}, "run_times": {"relaxation_and_ground_state": ["The learned potential PET-OMat, first guess at the structure, which DFT may not use (22 atoms): 12 s on 4 vCPUs (AMD EPYC).", "r²SCAN+U single point, 8 runs (22 atoms): from 15 s (48 k-points, light settings) to 40 s (48 k-points, spin-polarised) on 4 vCPUs (AMD EPYC), summing to 3.7 min.", "r²SCAN+U single point, 23 runs (spin-polarised): from 10 s (22 atoms, 48 k-points, light settings) to 78 s (22 atoms, 168 k-points) on 16 vCPUs (AMD EPYC), summing to 9.2 min.", "r²SCAN+U search for the lowest filling of the orbitals, 3 runs (22 atoms, spin-polarised, light settings): from 24 s (9 k-points) to 1.8 min (15 k-points) on 4 vCPUs (AMD EPYC), summing to 3.3 min.", "r²SCAN+U relaxation, 6 runs (22 atoms): from 26 s (48 k-points, spin-polarised, 7 steps) to 2.5 min (147 k-points, spin-polarised, 8 steps) on 16 vCPUs (AMD EPYC), summing to 8.3 min.", "r²SCAN+U single point (22 atoms, 48 k-points, spin-polarised): 11 min on 4 vCPUs (AMD EPYC).", "r²SCAN+U single point, 30 runs (22 atoms, 48 k-points, spin-polarised, light settings): 30 s to 3.4 min each on 16 vCPUs (AMD EPYC), summing to 40 min.", "r²SCAN+U single point with band energies, 4 runs (22 atoms, 147 k-points, spin-polarised): from 29 s (bands at 30 k-points) to 65 s (bands at 99 k-points) on 16 vCPUs (AMD EPYC), summing to 2.7 min.", "Together these used 17 vCPU-hours."]}}